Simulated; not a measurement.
{"what": "Modifying a surface, as before an etch: H replaced by Br, on 4H-SiC(0001), with one H on each top Si atom", "coverage": "9 exchanges in the cell, which is 9.2 per nm², or 3/4 for each (1×1) cell of the unreconstructed face", "series": "The coverage changes, through 1, 3, 6, 9 and 12 in the cell.", "method": "Plane-wave PAW DFT in our DFT code, with a smooth cutoff centred on 570 eV, a Γ-centred 3×3 mesh, a dipole correction, and Gaussian smearing of 0.02 eV, extrapolated to zero. Slabs and gases were relaxed in r²SCAN+rVV10. RPBE, rev-vdW-DF2 and HSE06 are single points on the r²SCAN+rVV10 structures and lattice, and of those only rev-vdW-DF2 has dispersion. The cell keeps the untreated lattice, so a modified layer can be strained. Energies have no zero-point, thermal or spin–orbit terms, and none is a barrier. Each slab's energy had a search for lower electronic states, spin-polarised ones included (a lighter one in HSE06). Each gas is the lowest of a few shapes, in each functional's own lowest spin, which needn't be the measured ground state.", "starting_surface": "C₄₈H₂₄Si₄₈, over 98.3 Å². The slab was cut from the bulk crystal, with 4 bilayers and an H-capped back. The lowest bilayer and its H are held. It ends on a hexagonally stacked bilayer, which is one of this polytype's two sorts of terrace.", "search": "Basin hopping with short anneals, on the learned potentials PET-MAD-XS and PET-MAD-S (1.6), which have no spin, tried 13,824 structures, with the added atoms on the surface, in its bonds and beneath it. From the lowest, 200 more were tried on another learned potential. The lowest structures at a lower coverage (repeated at other sites) and with other added elements were also tried here, first on a learned potential. The surface's own atoms could move, but none was added or lost beyond the exchange, which fixes only the net composition. A structure didn't count if a molecule had come off (but for a hydride that hydrogen bonds hold), if two like added atoms had bonded, if one lay among the held atoms, or if it stood over 6 Å above the starting top. DFT calculated 13 of them and relaxed 5, with PET-MAD-S choosing the optimiser's steps. The lowest in this cell needn't be the real surface's form, nor one that it can reach.", "known_errors": "This kind's check against measurements passed for structures, and missed for energies and levels. In r²SCAN+rVV10, 25 bond lengths of adatoms on metals, Si and Ge were off by a mean 1.3% (0.03 Å), and the commonest site was right in all 30 layers, though for I on Ni(100) the lowest structure was a rebuilt one, and not the measured overlayer. It overbound H, O, Cl and I on metals by a mean 12% of the bond to the free atom (0.41 eV in 14 cases, against a mark of 8%), and by 28% in the four with a halogen. On those 14, rev-vdW-DF2 erred by 12% and RPBE by 5%. They take the lowest calculated coverage, which can be below the measured one. In r²SCAN+rVV10, eight changes of a work function, ionisation energy or electron affinity were off by a mean 38% (0.51 eV, against a mark of 25%), and 11 of 12 measured signs were right. The largest error was 87% (2.6 eV), for O on diamond, where the search found a rebuilt layer that the real surface needn't have. No binding energy was checked on a semiconductor. Against nine measured enthalpies of reactions among main-group gases, the bare electronic energies were off by a mean 2% (0.16 eV) in r²SCAN+rVV10, 8% in RPBE, 5% in rev-vdW-DF2 and 2% in HSE06. Against four of tungsten's fluorides, which also lack spin–orbit coupling, r²SCAN+rVV10 overbound by a mean 7% (0.9 eV). Removal energies haven't been checked against measurements, and aren't etch rates. They can jump by several eV between coverages, with how well the hole heals. Of about 1,600 whose remaining atoms another calculation also reached, a fifth were over 10% lower with the rest in its lowest known form. RPBE's removal energies can be far below the others'. In one test each on Si, TiN and HfO₂, relaxing the slabs in RPBE at its own volume raised them by 1, 5 and 19% (up to 0.65 eV), which closed under a fifth of that difference. A second search, twice as hard and from another seed, ended over 0.05 eV a cell above or below the first in 3 of 78 plain overlayers, and in 33 of 76 rebuilt layers. Those 33 differed by a median 3% of the mean reaction energy (0.04 eV), and four by over 10%. On the same structures and one k-point, VASP differed from our DFT code by a mean 0.7% in both 173 reaction energies (0.01 eV) and 100 removal energies (0.03 eV). Lower structures can still have been missed. A rebuilt layer's shift of levels depends on the structure that its search ended in, which all the methods share. In 76 such layers a second search moved it by a mean 22% (0.24 eV) in r²SCAN+rVV10, and by up to 2 eV, with a change of sign. It moved 78 plain overlayers' shifts by a mean 4%, and seven of those by 0.05 to 0.5 eV.", "lowest_structure_in_r²SCAN+rVV10": "Back bonds broken in the cell, besides those of the atoms that were exchanged: 12. Added atoms that lie beneath a neighbour: 0. Atoms other than H, N, O, S and halogens that lie over 1.2 Å from the starting places that they best match: 12 Si (up to 1.8 Å). With so many moved, another matching of the atoms could give far fewer broken and new bonds. New bonds among the surface's own atoms: 12 C–Si. Its top plane has slid as a whole into another stacking, which counts as broken and new bonds.", "reaction_energies_eV (negative is downhill)": [{"reaction": "H(surface) + HBr(g) → Br(surface) + H₂(g)", "mean_from_the_starting_surface": {"r²SCAN+rVV10": -0.33, "RPBE": 0.18, "rev-vdW-DF2": -0.31, "HSE06": -0.03}, "methods_on_its_sign": "they disagree, though the two with dispersion agree", "mean_from_6_to_9_in_the_cell": {"r²SCAN+rVV10": 0.49, "RPBE": 1.13, "rev-vdW-DF2": 0.49, "HSE06": 0.8}}, {"reaction": "H(surface) + 1/2 Br₂(g) → Br(surface) + 1/2 H₂(g)", "mean_from_the_starting_surface": {"r²SCAN+rVV10": -0.86, "RPBE": -0.29, "rev-vdW-DF2": -0.75, "HSE06": -0.58}, "methods_on_its_sign": "they agree"}], "taking_off_an_atom": {"about": "The energy to take one atom of the surface into the gas, alone or with ligands from within 5 Å. PET-MAD-S ranked up to 12 unlike atoms that have enough within that reach, mostly with only their own and the nearest others, and DFT relaxed what the easiest of those left behind. That had no further search, so each value is an upper bound on its reaction's energy in this cell. A lone atom was taken from a modified site. Bonds and moves are net changes, since a like atom can drop into the hole. Only these products were tried.", "from_this_surface": [{"leaves_as": "SiBr(g)", "its_unpaired_electrons_in_r²SCAN+rVV10": 1, "energy_eV": {"r²SCAN+rVV10": 5.32, "RPBE": 3.36, "rev-vdW-DF2": 4.94, "HSE06": 4.96}, "methods_on_the_sign": "they agree", "bonds_cut": {"C–Si": 3, "Si–H": 1, "Si–Br": 1}, "net_bonds_gained_by_the_rest": {"C–H": 1}, "its_ligands": "It had none of its 1 ligand, and took 1 from other atoms.", "atoms_tried": 10, "largest_move_of_the_rest_Å": 1.91}, {"leaves_as": "SiBr₄(g)", "its_unpaired_electrons_in_r²SCAN+rVV10": 0, "energy_eV": {"r²SCAN+rVV10": 4.6, "RPBE": 0.99, "rev-vdW-DF2": 4.17, "HSE06": 3.55}, "methods_on_the_sign": "they agree", "bonds_cut": {"Si–Br": 3, "C–Si": 3}, "its_ligands": "It had 1 of its 4 ligands, and took 3 from other atoms.", "atoms_tried": 11, "largest_move_of_the_rest_Å": 0.72}, {"leaves_as": "CBr₄(g)", "its_unpaired_electrons_in_r²SCAN+rVV10": 0, "energy_eV": {"r²SCAN+rVV10": 9.95, "RPBE": 6.02, "rev-vdW-DF2": 8.9, "HSE06": 8.91}, "methods_on_the_sign": "they agree", "bonds_cut": {"Si–Br": 4, "C–Si": 4}, "net_bonds_gained_by_the_rest": {"Si–Si": 3}, "its_ligands": "It had none of its 4 ligands, and took 4 from other atoms.", "atoms_tried": 11, "largest_move_of_the_rest_Å": 0.74}], "from_the_starting_surface": [{"leaves_as": "SiH(g)", "its_unpaired_electrons_in_r²SCAN+rVV10": 1, "energy_eV": {"r²SCAN+rVV10": 8.94, "RPBE": 7.86, "rev-vdW-DF2": 8.6, "HSE06": 8.72}, "methods_on_the_sign": "they agree", "bonds_cut": {"C–Si": 3, "Si–H": 2}, "net_bonds_gained_by_the_rest": {"C–H": 1}, "its_ligands": "It had 1 of its 1 ligand, but by the net change it left 1 of those behind, and took 1 from other atoms.", "atoms_tried": 1, "largest_move_of_the_rest_Å": 1.93}]}, "the_modified_layer": {"about": "All in r²SCAN+rVV10, as means over each group. For the surface's own atoms, two numbers are the values before and after the modification. Bonds are judged by distance. A back bond joins two of the starting surface's atoms, other than H and terminal groups, and counts as broken once it's 25% longer or another atom has gone into it. ICOHP (more negative for a stronger covalent bond, and not a bond energy) and the bond order ICOBI come from our DFT code's own, still provisional projection, and compare only between bonds of the same elements. Bader's charges are left out where their basins are in doubt. Löwdin's depend on the projection, and show only trends.", "added_atoms": [{"atoms": "9 Br, bonded to 1 Si", "height_over_those_Å": 2.19, "Bader_charge_e": -0.7, "Löwdin_charge_e": -0.14, "Br–Si": {"length_Å": 2.205, "range_Å": [2.19, 2.25], "ICOHP_eV": -6.87, "ICOBI": 0.92}}], "lowest_and_highest_added_atom_over_the_starting_top_Å": [0.68, 0.74], "mean_distance_to_the_nearest_like_added_atom_Å": {"Br": 3.07}, "the_surface's_atoms": [{"atoms": "9 Si, bonded to 1 Br of the added atoms", "rise_Å": 0.0, "Bader_charge_e": [2.87, 2.85], "change_of_Löwdin_charge_e": 0.06, "back_bonds_an_atom": {"before": 3.0, "kept": 2.0, "broken": 1.0, "new": {"C": 1.0}}, "kept_back_bonds": {"to": "C", "length_Å": [1.879, 1.877], "ICOHP_eV": [-7.02, -7.05], "ICOBI": [0.842, 0.824]}}], "broken_back_bonds_in_the_cell": 12}, "levels_eV": {"about": "The edges are the highest filled and lowest empty levels on the mesh, from the vacuum over the top face. The whole slab's are often states of its untreated back, so the upper half's take only levels with a third or more of their weight above about the starting slab's middle, and can jump by 1 eV or more as a level crosses that share. They are a thin slab's, which may be surface states, and aren't the bulk's ionisation energy or electron affinity.", "edges": {"r²SCAN+rVV10": {"before": {"whole_slab": [-6.13, -3.29], "upper_half": [-6.39, -3.29]}, "after": {"whole_slab": [-5.27, -4.02], "upper_half": [-5.27, -4.02]}}, "HSE06": {"before": {"whole_slab": [-6.5, -3.08], "upper_half": [-6.76, -3.08]}, "after": {"whole_slab": [-5.7, -3.87], "upper_half": [-5.7, -3.87]}}}, "rise_of_the_vacuum_level_over_the_held_atoms'_potential": {"r²SCAN+rVV10": 0.31, "RPBE": 0.19, "rev-vdW-DF2": 0.24, "HSE06": 0.37}}, "other_structures": {"others_that_r²SCAN+rVV10_relaxed_to_within_0.01_to_0.2_eV_a_cell": 3, "some_with_other_sites_or_bonds (which needn't be the next lowest)": [{"r²SCAN+rVV10_energy_above_this_one_eV_a_cell": 0.12, "added_atoms": "9 Br bonded to 1 Si. Broken bonds of the surface's own: 0."}]}, "structure": {"about": "Relaxed in r²SCAN+rVV10, in Cartesian Å, and without its 79 deepest atoms.", "cell": [[10.652, 0.0, 0.0], [-5.326, 9.225, 0.0], [0.0, 0.0, 30.0]], "added": ["Br -1.79 6.15 13.50", "Br -1.59 3.06 13.48", "Br 5.81 4.64 13.47", "Br 0.97 7.56 13.47", "Br 1.40 4.35 13.46", "Br 6.15 1.57 13.46", "Br 3.31 0.39 13.45", "Br 6.16 7.74 13.45", "Br 3.59 9.20 13.44"], "others": ["H 3.55 6.19 12.72", "H 0.84 1.54 12.72", "H 3.62 3.05 12.68", "Si -1.78 6.15 11.31", "Si -1.76 3.07 11.29", "Si 6.17 4.62 11.28", "Si 0.89 7.67 11.28", "Si 0.95 4.58 11.28", "Si 6.20 1.53 11.27", "Si 3.53 0.04 11.27", "Si 3.55 6.16 11.26", "Si 6.21 7.70 11.26", "Si 0.88 1.54 11.26", "Si 3.56 9.22 11.25", "Si 3.56 3.07 11.23", "C -0.90 7.70 10.70", "C -0.86 4.61 10.70", "C 7.10 3.08 10.69", "C 7.10 6.14 10.68", "C 1.77 9.22 10.66", "C 1.77 6.15 10.64", "C 9.75 1.54 10.63", "C -3.56 9.22 10.62", "C 4.44 7.70 10.62", "C 4.45 1.53 10.61", "C 1.78 3.06 10.60", "C 4.43 4.62 10.60", "Si -0.88 4.61 8.78", "Si -0.89 7.69 8.78", "Si 7.10 3.08 8.78", "Si 7.10 6.15 8.78", "Si 1.77 9.22 8.76"]}, "beyond_DFT": {"method": "The RPA is exact exchange and the random-phase approximation's correlation on PBEsol's orbitals, in our DFT code, as single points without spin on the r²SCAN+rVV10 structures, and rSE adds renormalised single excitations. The slabs have one shifted k-point, or 2×2 where that needed a large correction, and 10 Å or more of vacuum, and the response a cutoff of 200 eV, with our DFT code's own corrections for the mesh and that cutoff. A 2×2 mesh moved three such energies by at most 2%, and six with large corrections by 1 to 22% (about 0.02 eV at most). 400 eV moved three on Si(100) by about 1%. These values haven't been checked against measurements.", "k_mesh": "1×1", "reaction": "H(surface) + HBr(g) → Br(surface) + H₂(g)", "mean_from_the_starting_surface_eV": {"RPA": -0.35, "RPA+rSE": -0.44}}, "run_times": ["r²SCAN+rVV10 relaxation of the starting surface in our DFT code, with other functionals' single points (120 atoms): 1,669 s on 16 vCPUs (Intel Xeon).", "r²SCAN+rVV10 relaxations of a gas in our DFT code, with other functionals' single points, 7 runs (2 to 5 atoms): 29 to 682 s each on 8 vCPUs (AMD EPYC, Intel Xeon).", "r²SCAN+rVV10 relaxations with the treatment undone, in our DFT code (120 atoms): 204 s on 16 vCPUs (AMD EPYC).", "r²SCAN+rVV10 relaxations of the surfaces that products leave behind, in our DFT code, with other functionals' single points, 4 runs (115 to 118 atoms): 731 to 5,825 s each on 16 vCPUs (AMD EPYC, Intel Xeon).", "HSE06 single points in our DFT code, from r²SCAN+rVV10's states (120 atoms): 1,717 s on 32 vCPUs (Intel Xeon).", "HSE06 single points in our DFT code, from r²SCAN+rVV10's states, 3 runs (118 to 120 atoms): 40 to 112 s each on one H100.", "basin hopping on the learned potentials PET-MAD-XS and PET-MAD-S (1.6), 2 runs (120 atoms): 2,143 to 2,937 s each on 16 vCPUs (AMD EPYC, Intel Xeon).", "random changes to structures, with no calculation: 11 s on 4 vCPUs (Intel Xeon).", "relaxations with a learned potential, and not DFT, 4 runs (120 atoms): 1 to 25 s each on one shared H100.", "r²SCAN+rVV10 relaxations of a coverage's candidates in our DFT code, with other functionals' single points (120 atoms): 1,906 s on 16 vCPUs (Intel Xeon).", "the RPA on PBEsol's orbitals, in our DFT code, 3 runs (2 to 120 atoms): 11 to 37 s each on one H100.", "the RPA on PBEsol's orbitals, in our DFT code (2 atoms): 13 s on one H200."]}